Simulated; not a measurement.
{"formula": "RbMgH3", "space_group": "P6_3/mmc", "property": "Seebeck coefficient against doping and temperature", "of": {"carriers": "electrons"}, "method": {"name": "Boltzmann equation at a constant relaxation time, on r²SCAN's bands with spin–orbit coupling", "program": "The DFT code and BoltzTraP2 26.3.1", "known_error": "In our only tests with gaps over 1 eV in r²SCAN, on three oxides and TiCoSb, whose gaps reach 2.2 eV, it fell short of all 14 measured coefficients, typically by a third. Our checks add no k-points between the lines that a note describes, so a value can occasionally be off by several times what they show, above all where many bands cross near an edge, as in a supercell."}, "notes": ["Each mass is that of one parabolic band with as many electrons and the same conductivity or Seebeck coefficient.", "The values without an axis are for grains of all orientations side by side.", "While one sign of carrier conducts, the coefficient depends on how the relaxation time changes with energy, and not on its length. The second set of values has scattering in proportion to the density of states, which in doped crystals missed measurements by more, nearly always falling short, and sometimes had the wrong sign.", "The highest power factor is sought among the dopings of 10¹⁷ to 10²¹ per cm³ that give the coefficient the carriers' own sign, and leave the Fermi level within 0.5 eV of the gap.", "Doping only moves the Fermi level in the static crystal's bands, which is crude at 10²¹ per cm³. Phonon drag and polarons are left out, and whether the crystal can be so doped or so heated isn't calculated.", "The remaining notes are on the crystal's structure and ground state.", "The gap in r²SCAN is typically 20 to 30% too narrow, by our tests."], "caution": "Some of these results are doubtful; see the notes after them.", "structure": {"cell": {"a": 5.885, "c": 14.271}, "sites": [["Rb", "2b", 0, 0, 0.25], ["Rb", "4f", "1/3", "2/3", 0.0956], ["Mg", "2a", 0, 0, 0], ["Mg", "4f", "1/3", "2/3", 0.654], ["H", "6h", 0.5239, 0.0478, 0.25], ["H", "12k", 0.166, 0.332, 0.5798]], "relaxed_in": "r²SCAN", "starting_structure": "a calculated one from the Materials Project"}, "values": {"net_doping_per_cm3": [1e+18, 1e+19, 1e+20, 1e+21], "seebeck_coefficient_microvolt_per_K": {"300 K": [-376, -188, -57, null], "600 K": [-466, -272, -106, null], "900 K": [-520, -324, -145, null]}, "seebeck_coefficient_with_scattering_by_density_of_states_microvolt_per_K": {"300 K": [-331, -148, -34, null], "600 K": [-418, -226, -71, null], "900 K": [-470, -274, -101, null]}, "seebeck_coefficient_by_axis_microvolt_per_K": {"a": {"300 K": [-376, -188, -57, null], "600 K": [-467, -272, -106, null], "900 K": [-521, -325, -146, null]}, "c": {"300 K": [-375, -188, -56, null], "600 K": [-466, -271, -106, null], "900 K": [-519, -322, -143, null]}}, "conductivity_over_relaxation_time_1e18_per_ohm_m_s": {"300 K": [0.069, 0.69, 6.5, null], "600 K": [0.067, 0.67, 6.4, null], "900 K": [0.065, 0.65, 6.2, null]}, "conductivity_over_relaxation_time_by_axis_1e18_per_ohm_m_s": {"a": {"300 K": [0.073, 0.72, 6.8, null], "600 K": [0.07, 0.7, 6.7, null], "900 K": [0.069, 0.68, 6.6, null]}, "c": {"300 K": [0.063, 0.62, 5.7, null], "600 K": [0.061, 0.6, 5.7, null], "900 K": [0.058, 0.58, 5.6, null]}}, "fermi_level_above_the_conduction_band_bottom_eV": {"300 K": [-0.05, 0.02, 0.19, null], "600 K": [-0.15, -0.02, 0.17, null], "900 K": [-0.27, -0.09, 0.15, null]}, "conductivity_mass_in_electron_masses": {"300 K": [0.41, 0.41, 0.44, null], "600 K": [0.42, 0.42, 0.44, null], "900 K": [0.43, 0.43, 0.45, null]}, "seebeck_mass_in_electron_masses": {"300 K": [0.4, 0.4, 0.41, null], "600 K": [0.41, 0.41, 0.42, null], "900 K": [0.41, 0.41, 0.42, null]}, "highest_power_factor_over_relaxation_time_1e10_W_per_m_K2_s": {"300 K": 2.6, "600 K": 7.3, "900 K": 13}, "doping_at_that_power_factor_per_cm3": {"300 K": 2e+19, "600 K": 7e+19, "900 K": 1e+20}, "seebeck_coefficient_at_that_power_factor_microvolt_per_K": {"300 K": -131, "600 K": -131, "900 K": -137}, "gap_of_these_bands_eV": 3.26}, "ground_state": {"method": "r²SCAN", "program": "dft", "energy_above_hull_meV_per_atom": 0, "magnetic_order": "none"}, "notes_on_the_results": {"notes": ["The bands have a gap of 3.26 eV, against a gap of 3.26 eV without spin–orbit coupling.", "The sums count the calculated bands' states within 1.2 eV of the band edges, with BoltzTraP2's limit on the Fermi function's argument (fd._FD_XMAX) set to 60. For the second set, our script finds the mean squared velocity at each energy in bins of 0.005 meV, on up to eight randomly shifted k-meshes.", "BoltzTraP2 interpolated the bands from 210 k-points that symmetry leaves distinct, and misses further points near the edges by about 1 meV. The crystal's lattice planes lie up to 14.3 Å apart, so each k-point near a band edge was put on a line of 12 across the zone, at right angles to those planes. As a check, the sums were repeated with lines of half as many, and with a Fourier series that is smoother from one line to the next, each time with other random shifts. That changes the given tables of Seebeck coefficients and conductivities by 4% or less, with a coefficient's size taken as at least 86 μV/K and at most 500.", "A null Seebeck coefficient at one doping is where the Fermi level would lie over 0.5 eV beyond the gap, which wasn't calculated."]}, "run_times": {"this_property": ["r²SCAN+SOC single point with band energies, 3 runs (30 atoms, 32 k-points): from 9 s (bands at 16 k-points) to 33 s (bands at 81 k-points) on 16 vCPUs (AMD EPYC), summing to 57 s.", "r²SCAN+SOC single point with band energies (30 atoms, 32 k-points, bands at 135 k-points): 50 s on 16 vCPUs (Intel Xeon).", "BoltzTraP2, band interpolation and Boltzmann transport, 3 runs (30 atoms, 9 bands): from 9 s to 9 s (both of those: 210 irreducible k-points) on 4 vCPUs (AMD EPYC), summing to 27 s.", "Together these used 30 vCPU-minutes."]}}